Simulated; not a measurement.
{"formula": "K4CeAc3S8", "space_group": "R-3m", "property": "Bader charges", "method": {"name": "r²SCAN+rVV10, with Bader's analysis of the density", "program": "our DFT code", "known_error": "In our tests on over 100 crystals, our DFT code's and VASP's mean charges of an element differed by 0.01 e in the median, and by about 0.3 e at most, in perchlorates, where our DFT code's match a calculation with all the electrons."}, "notes": ["A Bader charge is not an oxidation state: in a salt it's usually smaller, and in an alloy it also counts how the atoms share the space.", "Our own script averages the atoms' charges, and gives any maximum of the density on a bond between two like atoms of a non-metal or metalloid to those atoms.", "The values leave out spin–orbit coupling.", "The remaining notes are on the crystal's structure and ground state.", "r²SCAN leaves the 4f electron of trivalent Ce at the Fermi level, which can make an insulator a metal. A partly filled 4f shell has several states in r²SCAN, and a calculation can end in one that is up to 0.1 eV per atom above the lowest.", "r²SCAN+rVV10 can choose the wrong magnetic order, or give one to a crystal that really has none."], "caution": "The crystal's structure or ground state is in some doubt; see the notes after the results.", "values": {"mean_charges_e": {"K": 0.81, "Ce": 1.9, "Ac": 2.06, "S": -1.41}, "mean_basin_volumes_Å3": {"K": 21.7, "Ce": 21.1, "Ac": 25.0, "S": 37.1}}, "structure": {"cell": {"a": 8.728, "c": 21.837}, "sites": [["K", "3a", 0, 0, 0], ["K", "9e", 0.5, 0, 0], ["Ce", "3b", 0, 0, 0.5], ["Ac", "9d", 0.5, 0, 0.5], ["S", "6c", 0, 0, 0.24], ["S", "18h", 0.1622, 0.8378, 0.5716]], "relaxed_in": "r²SCAN+rVV10", "starting_structure": "a calculated one from the Alexandria database"}, "ground_state": {"method": "r²SCAN+rVV10", "program": "our DFT code", "energy_above_hull_meV_per_atom": 5, "magnetic_order": "ferromagnetic", "kind_of_order_is_decided_in_this_method": false}, "notes_on_the_results": {"notes": ["The remaining notes are on the crystal's structure and ground state.", "The magnetic order is undecided, since the lowest states are too close to rank with confidence. The spins lie 8.7 Å or more apart and hardly couple, so they would be paramagnetic at all but the lowest temperatures.", "Beside the open 4f shell of trivalent Ce, the gap in r²SCAN+rVV10 usually opens at the 4f levels, and one of this size was typically a third of HSE06's in our tests."]}, "run_times": {"this_property": ["Our DFT code, r²SCAN+rVV10 single point with Bader charges (16 atoms, 108 k-points, spin-polarised): 87 s on 16 vCPUs (Intel Xeon)."]}}